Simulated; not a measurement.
{"formula": "Ti4AuC2S", "space_group": "P-6m2", "property": "relaxed structure and formation energy", "method": {"name": "r²SCAN", "program": "dft", "known_error": "On alloys and other crystals with few anions or none in our tests, it missed measured formation enthalpies by 0.05 eV per atom and volumes by 1.5% on average. Its competing phases and elements may have used any of our builds. Put on one zero, their energies agreed within 0.13 meV per atom in nine of ten, but about one magnetic run in fifty ended in another state."}, "notes": ["A learned potential took the relaxation's first steps, and DFT finished it. No distortion of lower symmetry was looked for, except any that an order of spins or orbitals brings, so the crystal may be unstable against one.", "The values with spin–orbit coupling rest on a further run, with no atom moved and the spins started along c. All the others leave it out.", "The hull is built from a list of measured and predicted phases of these elements, in the same method. Most of those were relaxed by a learned potential and then loosely by DFT, which in a few left the potential's cell as it was.", "In our tests the cohesive energies of 22 transition metals missed by 0.4 eV per atom on average, and a compound carries its elements' errors in proportion.", "The states at the Fermi level are averaged over about 0.1 eV.", "A label such as Ti1 counts that element's sites, in the structure's order.", "Our list of phases has no other structure of this formula, so none was compared."], "caution": "Some of these results are doubtful; see the notes after them.", "values": {"formation_energy_eV_per_atom": -1.072, "energy_above_hull_meV_per_atom": 24, "cohesive_energy_eV_per_atom": 6.11, "band_gap_eV": 0.0, "states_at_fermi_level_per_eV_per_atom": 0.59, "unenhanced_sommerfeld_coefficient_mJ_per_K2_per_mol_of_atoms": 1.39, "density_g_per_cm3": 7.0, "volume_Å3_per_atom": 13.18, "magnetic_order": "ferromagnetic", "kind_of_order_is_decided_in_this_method": false, "net_moment_μB_per_formula_unit": 0.41, "formation_energy_with_spin_orbit_eV_per_atom": -1.079, "band_gap_with_spin_orbit_eV": 0.0, "states_at_fermi_level_with_spin_orbit_per_eV_per_atom": 0.62, "dimensions_of_bonding": 3, "is_polar": false, "nearest_neighbours_Å": {"Ti–C": 2.13, "Ti–S": 2.48, "Ti–Au": 2.86}, "neighbours": {"Ti1": "3 C at 2.15 Å, 3 S at 2.48 Å and 10 Ti (3 at 2.91, 6 at 3.14 and 1 at 3.40 Å) [TiC₃S₃ octahedron, angles 78 to 94°]", "Ti2": "3 C at 2.13 Å, 3 Au at 2.86 Å and 9 Ti (3 at 2.91 and 6 at 3.14 Å)", "Au": "6 Ti at 2.86 Å and 6 Au at 3.14 Å [anticuboctahedron]", "C": "6 Ti (3 at 2.13 and 3 at 2.15 Å)", "S": "6 Ti at 2.48 Å"}, "lowest_mixture_of_other_formulas": [{"formula": "Ti2AuC", "space_group": "Cmcm", "share_of_atoms": 0.5, "formation_energy_eV_per_atom": -0.765, "structure_is_from": "OQMD"}, {"formula": "Ti2CS", "space_group": "P6_3/mmc", "share_of_atoms": 0.5, "formation_energy_eV_per_atom": -1.427, "structure_is_from": "the Materials Project"}], "energy_above_that_mixture_meV_per_atom": 24}, "structure": {"cell": {"a": 3.136, "c": 12.384}, "sites": [["Ti", "2g", 0, 0, 0.3626], ["Ti", "2h", "1/3", "2/3", 0.1787], ["Au", "1a", 0, 0, 0], ["C", "2i", "2/3", "1/3", 0.2687], ["S", "1d", "1/3", "2/3", 0.5]], "relaxed_in": "r²SCAN", "before_relaxation": {"source": "a calculated one from the Open Quantum Materials Database", "space_group": "P-6m2", "cell": {"a": 3.136, "c": 12.493}, "sites": [["Ti", "2g", 0, 0, 0.3633], ["Ti", "2h", "1/3", "2/3", 0.1801], ["Au", "1a", 0, 0, 0], ["C", "2i", "2/3", "1/3", 0.2694], ["S", "1d", "1/3", "2/3", 0.5]]}}, "notes_on_the_results": {"notes": ["Through its 3 C and 3 S, Ti1 shares a face with 1 Ti, edges with 9 Ti, and corners with 9 Ti (Ti–C/S–Ti 137 to 179°). Through its 3 C, Ti2 shares edges with 3 Ti, and corners with 9 Ti (Ti–C–Ti 95 to 179°). That count leaves out Au.", "The formation energy is relative to ω-Ti (lower in r²SCAN than its usual form), fcc Au, graphite and orthorhombic S₈.", "The magnetic order is undecided, since the lowest states are too close to rank with confidence. DFT often gives a metal weak moments that the real one lacks, so this one's may not be real."]}, "run_times": {"relaxation_and_ground_state": ["The learned potential PET-MAD, first guess at the structure, which DFT may not use (8 atoms): 13 s on 4 vCPUs (AMD EPYC).", "r²SCAN single point, 9 runs: from 11 s (8 atoms, 128 k-points, spin-polarised) to 51 s (16 atoms, 294 k-points, spin-polarised, light settings) on 4 vCPUs, summing to 4.1 min.", "r²SCAN single point, 2 runs (16 atoms, 392 k-points, spin-polarised, light settings): 27 to 38 s each on 16 vCPUs (AMD EPYC).", "r²SCAN relaxation, 3 runs (8 atoms): from 10 s (1,024 k-points, 3 steps) to 15 s (432 k-points, spin-polarised, 6 steps) on 16 vCPUs (AMD EPYC), summing to 39 s.", "r²SCAN single point with band energies (8 atoms, 1,024 k-points, bands at 204 k-points, spin-polarised): 28 s on 16 vCPUs (AMD EPYC).", "r²SCAN single point with density of states (8 atoms, 243 k-points, 1,944-point k-mesh for the density of states, spin-polarised): 13 s on 16 vCPUs (AMD EPYC).", "r²SCAN+SOC single point with density of states (8 atoms, 243 k-points, 1,944-point k-mesh for the density of states): 28 s on 16 vCPUs (AMD EPYC).", "Together these used 63 vCPU-minutes."]}}